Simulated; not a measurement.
{"formula": "CrSbO4", "space_group": "Cmmm", "property": "magnetic ground state among collinear orders", "method": {"name": "r²SCAN+U (U = 1 eV on Cr)", "program": "our DFT code", "known_error": "On oxides and halides with a U in our tests, it told rightly whether a magnet has a net moment or is an antiferromagnet in 158 of 184, missed measured ordered moments by 0.3 μB on average, and gave an order to 10 of 11 that really have none. Its competing phases and elements may have used one too. Put on one zero, their energies agreed within 0.13 meV per atom in nine of ten, but about one magnetic run in fifty ended in another state."}, "notes": ["The moments are spins alone, and a site's is that within a sphere whose radius is about 0.4 of its atom's shortest bond.", "The values with spin–orbit coupling rest on a further run, with no atom moved and the spins started along c. All the others leave it out.", "In our tests on oxides, the gap in r²SCAN with a U missed measured ones by 0.5 eV on average, and was about as often too wide as too narrow."], "caution": "Some of these results are doubtful; see the notes after them.", "structure": {"cell": {"a": 6.391, "b": 6.563, "c": 3.09}, "sites": [["Cr", "2a", 0, 0, 0], ["Sb", "2c", 0.5, 0, 0.5], ["O", "4h", 0.1948, 0, 0.5], ["O", "4i", 0, 0.3049, 0]], "relaxed_in": "r²SCAN+U (U = 1 eV on Cr)", "starting_structure": "a calculated one from the Materials Project"}, "values": {"magnetic_order": "antiferromagnetic", "kind_of_order_is_decided_in_this_method": true, "net_moment_μB_per_formula_unit": 0.0, "site_moments_μB": {"Cr": [2.44, -2.44]}, "with_spin_orbit": {"sizes_of_spin_moments_μB": {"Cr": 2.44}}, "without_it_on_the_same_k_points": {"sizes_of_spin_moments_μB": {"Cr": 2.44}}, "list_of_orders": [{"order": "the ground state's order (spins opposed in none of the Cr–Cr pairs at 3.09 Å and half at 4.58 Å)", "energy_meV_per_magnetic_atom": -2.4}, {"order": "spins opposed in none of the Cr–Cr pairs at 3.09 Å and all at 4.58 Å", "energy_meV_per_magnetic_atom": -1.9}, {"order": "spins opposed in half of the Cr–Cr pairs at 3.09 Å and none at 4.58 Å", "energy_meV_per_magnetic_atom": -1.7}, {"order": "spins opposed in all of the Cr–Cr pairs at 3.09 Å and none at 4.58 Å", "energy_meV_per_magnetic_atom": -1.3}, {"order": "parallel spins", "energy_meV_per_magnetic_atom": 0}]}, "ground_state": {"method": "r²SCAN+U", "program": "our DFT code", "energy_above_hull_meV_per_atom": 10}, "repeats": [{"of": "relaxation and ground state", "report": ["VASP relaxed CrSbO₄ again in r²SCAN+U, from our DFT code's structure but with its own starting spins, with VASP's own PAW files. Our DFT code's values are in brackets.", "It has space group Cmmm, with a = 6.398 Å (6.391 Å), b = 6.572 Å (6.563 Å), c = 3.092 Å (3.090 Å), and no atom shifted by more than 0.002 Å within the cell.", "Formation energy: −1.972 eV per atom (−1.987).", "Volume: 10.83 Å³ per atom (10.80).", "Gap: 1.24 eV (1.63).", "Net moment: 3.00 μB per formula unit (0.00).", "Largest site moment: 2.45 μB (2.44).", "VASP's U acts within its atomic spheres, on other orbitals than our DFT code's, so the codes differ more than they would without a U. VASP's fitted energies for Cr and O were matched to our DFT code's results, so the formation energies agree partly by construction.", "Magnetism: undecided, since the lowest states are too close to rank with confidence. One has opposed spins and no net moment, and the results here are for another, which is ferromagnetic, with a net moment of 3.00 μB per formula unit (μ₀M = 0.538 T). The moments within atomic spheres, whose radii are about 0.4 of each atom's shortest bond and so grow with it, are Cr 2.45 μB.", "This is the lowest state found from nine collinear starts. On the structure relaxed from parallel spins, rougher runs with fewer k-points give the states these energies in meV per Cr, by the share of Cr–Cr pairs that are opposed: all at 3.09 Å and all at 4.59 Å, −4.8; all at 3.09 Å and half at 4.59 Å, −4.7; none at 3.09 Å and half at 4.59 Å, −4.5; half at 3.09 Å and all at 4.59 Å, −4.3; parallel, 0. With each relaxed and with the full k-points, the best other state lies 0.1 meV per Cr higher. The gap depends on the order: in r²SCAN+U and on the same k-points, the other state, with opposed spins and no net moment, has a gap that is 0.67 eV wider. The list leaves out further states, from −2.5 up."], "run_times": {"this_calculation": ["VASP, r²SCAN+U single point, 13 runs: from 77 s (6 atoms, 120 k-points, light settings) to 20 min (24 atoms, 32 k-points, spin-polarised, light settings) on 4 vCPUs (AMD EPYC), summing to 75 min.", "VASP, r²SCAN+U single point, 2 runs (12 atoms, 192 k-points, spin-polarised): 4.2 to 32 min each on 16 vCPUs (AMD EPYC).", "The learned potential PET-OMat, finite-difference Hessian to precondition DFT's relaxation, 3 runs: from 11 s (6 atoms) to 13 s (12 atoms) on 4 vCPUs (AMD EPYC), summing to 36 s.", "VASP, r²SCAN+U relaxation (6 atoms, 64 k-points, spin-polarised, 2 steps): 2.9 min on 4 vCPUs (AMD EPYC).", "VASP, r²SCAN+U relaxation, 2 runs (12 atoms, 192 k-points, spin-polarised, 2 steps): 6.5 to 41 min each on 16 vCPUs (AMD EPYC).", "VASP, r²SCAN+U single point with band energies (6 atoms, 384 k-points, bands at 162 k-points, spin-polarised): 2.1 min on 16 vCPUs (Intel Xeon).", "Together these used 28 vCPU-hours."]}}], "notes_on_the_results": {"notes": ["By their coarse meshes of k-points, the list's energies can be several meV off.", "The crystal lies 10 meV per atom above another structure of this formula, one built by analogy with a form of VSbO₄, in space group I4_1md.", "Spins are parallel out to 3.09 Å, and opposed in half of the Cr–Cr pairs at 4.58 Å and in half at 5.53 Å. The spins form alternating (110) layers, 4.6 Å apart.", "This is the lowest state found from nine collinear starts. The list's distances and energies, per Cr, are from rougher runs with fewer k-points, on the structure relaxed from parallel spins. With the full k-points, and relaxed only where that promised a gain, this state lies 2.4 meV per Cr below parallel spins. Relaxing this order promised next to no gain, so its structure is the one to which the parallel start relaxed. The list leaves out further states, from −1.3 up."]}}